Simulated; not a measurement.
{"formula": "La4PtTe3", "space_group": "Cmmm", "property": "electric field gradients and quadrupole couplings", "method": {"name": "r²SCAN+rVV10", "program": "dft", "known_error": "These runs use's own PAW data, which differ from the ground state's."}, "notes": ["The gradients are for atoms at rest. Vzz is the tensor's principal value of largest size. A coupling is the size of eQVzz/h, for the isotope's tabulated quadrupole moment Q (Stone, IAEA, INDC(NDS)-0833, 2021). A site's number counts its element's sites in the structure's order.", "Spin–orbit coupling is left out, which can move the gradients at and beside Pt and Te. In our tests it moved some heavy elements' by next to nothing, and Bi's in Bi₂Se₃ by over half.", "We haven't compared a gradient at Pt with measurement, so the known error doesn't cover it."], "caution": "Some of these results are doubtful; see the notes after them.", "values": {"sites": {"La1": {"Vzz_1e21_V_per_m2": 3.03, "asymmetry": 0.8, "isotope": "139La", "quadrupole_coupling_size_MHz": 15.1, "highest_NQR_line_MHz": 3.01}, "La2": {"Vzz_1e21_V_per_m2": -3.66, "asymmetry": 0.22, "isotope": "139La", "quadrupole_coupling_size_MHz": 18.2, "highest_NQR_line_MHz": 3.89}, "Pt": {"Vzz_1e21_V_per_m2": -42.6, "asymmetry": 0.28, "Vzz_axis": "along b (towards a neighbouring La)"}, "Te1": {"Vzz_1e21_V_per_m2": 3.21, "asymmetry": 0.59}, "Te2": {"Vzz_1e21_V_per_m2": 1.52, "asymmetry": 0.41}}}, "structure": {"cell": {"a": 9.21, "b": 12.934, "c": 4.372}, "sites": [["La", "4g", 0.285, 0, 0], ["La", "4j", 0, 0.2552, 0.5], ["Pt", "2c", 0.5, 0, 0.5], ["Te", "2d", 0, 0, 0.5], ["Te", "4e", 0.25, 0.25, 0]], "relaxed_in": "r²SCAN+rVV10", "starting_structure": "a calculated one from the Alexandria database"}, "ground_state": {"method": "r²SCAN+rVV10", "program": "dft", "energy_above_hull_meV_per_atom": 29, "magnetic_order": "none"}, "notes_on_the_results": {"notes": ["By Löwdin's projections in the DFT code, Pt's d orbitals hold 8.96 electrons, and dxy + dx²−y² − (dxz + dyz)/2 − dz² is −0.03, with z along the axis of Vzz. These counts move charge from anions to cations, so they compare only between sites with like neighbours, and to about 0.03 electron. A positive imbalance makes Vzz more positive, but uneven p orbitals, which aren't counted, often outweigh it.", "The gradient at Pt is what is left of large parts that cancel.", "At La1, La2, Te1 and Te2, a coarser mesh of k-points may change the gradient by up to a quarter, or by 0.04 × 10²¹ V/m² where it is small.", "Where the asymmetry is near 1, Vzz's sign and axis say little."]}, "run_times": {"this_property": ["r²SCAN+rVV10 single point with electric field gradients (8 atoms, 1,620 k-points): 4.9 min on 4 vCPUs (Intel Xeon).", "r²SCAN+rVV10 single point with electric field gradients on a coarser k-mesh as a check (8 atoms, 768 k-points): 46 s on 4 vCPUs (Intel Xeon).", "r²SCAN+rVV10 single point (8 atoms, 336 k-points): 16 s on 16 vCPUs (AMD EPYC).", "Together these used 27 vCPU-minutes."]}}